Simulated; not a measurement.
{"property": "adsorption energy", "adsorbate": "EtOH", "adsorbate_name": "ethanol", "adsorbate_formula": "C2H6O", "surface": "α-quartz SiO₂(10-10) with 7.6 vicinal silanols per nm²", "series": ["Adsorption of water and the alcohols, ROH, on α-quartz SiO₂(10-10) with 7.6 vicinal silanols per nm², changing the group R", "Adsorption of EtOH on hydroxylated SiO₂, changing its form and face"], "definition": "The energy of the slab with one adsorbate, less those of the relaxed clean slab and the free adsorbate, so that a negative one means binding. It has no zero-point, thermal or spin–orbit term.", "method": "Plane-wave PAW DFT, with a dipole correction and Gaussian smearing of 0.01 eV, extrapolated to none. r²SCAN+rVV10 relaxed the slabs at a cutoff of 570 eV with the Γ point. rev-vdW-DF2, RPBE-D3, HSE06-D3 and ωB97M-V are self-consistent single points on those structures, at 510 eV (570 for ωB97M-V). D3 is the dftd3 library's, with zero damping for RPBE and Becke–Johnson damping for HSE06. The free adsorbate is in a box, at Γ, relaxed from a conformer that the learned potential OrbMol chose. The DFT code's cutoffs are the middle of a smooth edge, and its single points have its search for lower electronic states. The slab's runs have no spin, and that with the adsorbate was tested for a magnetic state.", "slab": "The slab was cut from the bulk crystal, with six planes of Si. Its lowest layers are held at the bulk's places, and their cut bonds are capped with OH. Its top was annealed with the learned potential PET-MAD-S 1.6, and r²SCAN+rVV10 then chose among several forms. Its cell has 30 Si, 70 O and 20 H, and one adsorbate on one side, which is 0.76 per nm².", "search": "The learned potential PET-MAD with D3 proposed poses from 80 starts and 48 further moves. DFT took a few steps in 10 trials, and went on to relax 4. The search was for the whole molecule, and didn't look for its reactions, whose products may lie much lower. Starts were put in contact, so a barrier may lie between the gas and a structure here.", "known_errors": "Against 14 measured energies of small molecules on hydroxylated silica, r²SCAN+rVV10 failed our check. It missed them by 0.51 eV on average (95% of their mean), mostly binding too strongly, and changes between like cases by 0.30 eV (326%). The other methods' errors in the energies were 83% in rev-vdW-DF2, 78% in RPBE-D3, 101% in HSE06-D3 and 93% in ωB97M-V. All but one of those cases set a powder against the best site of a small patch of glass, which has deep hollows and strained Si. They leave out additions across a Si–O bond, by a rule made after the first results. On quartz, the one crystal, r²SCAN+rVV10's error was 5%. In 76 adsorptions of molecules on silicon and, less often, its oxide and nitride, mostly weak ones, the mean differences from our values corrected to CCSD(T) were 8% (0.05 eV) for r²SCAN+rVV10, 10% for rev-vdW-DF2, 12% for ωB97M-V, 15% for RPBE-D3 and 17% for HSE06-D3. In 70 random cases, two searches that were at least as thorough as this one differed by over 0.05 eV in five (by up to 1.2 eV, or about 50%), and in a sixth only one of them found a minimum with the molecule whole. So a lower structure is missed in a few per cent or more. In 25 cases, 1.3 to 2 times the area moved the energy by 0.02 eV on average (1%), and 0.19 at most. In 27 cases on nine crystalline faces, a slab half as thick again moved it by 0.01 eV on average (1%) and 0.08 at most, but on rutile TiO₂(110) the thickness moved it by up to 0.3 eV (12%).", "adsorption_energy_eV": {"r²SCAN+rVV10": -0.82, "rev-vdW-DF2": -0.77, "RPBE-D3": -0.67, "HSE06-D3": -0.8, "ωB97M-V": -0.75}, "agreement": "The 5 functionals agree on the sign. They span 0.15 eV, or 18% of r²SCAN+rVV10's value.", "log10_of_the_desorption_rate_per_s": {"about": "Only an estimate, which takes the binding energy for the barrier. Its prefactor of 1e16 per second is assumed, and could be off by two or three powers of ten. Each 0.1 eV of error in the energy is about another, and r²SCAN+rVV10 mostly binds too strongly, so the true rate is probably higher, and may lie outside the range. A reaction may come first.", "150 °C": {"r²SCAN+rVV10": 6, "range_over_the_functionals": [6, 8]}, "300 °C": {"r²SCAN+rVV10": 9, "range_over_the_functionals": [9, 10]}}, "in_r²SCAN+rVV10": {"geometry": {"about": "A bond here is a distance within 0.4 Å of the sum of two covalent radii, or 0.3 Å with H.", "binding": "No atom of it is within bonding distance of the surface. It donates 1 hydrogen bond and accepts 1 hydrogen bond.", "hydrogen_bonds_ang": [{"surface O–H···O": 1.51}, {"adsorbate O–H···O": 1.8}], "height_of_its_lowest_O_over_the_outermost_O_ang": 1.75, "its_most_changed_bonds_free_and_adsorbed_ang": {"O–H": [[0.96, 0.977]], "C–O": [[1.426, 1.439]]}, "largest_move_in_the_slab_but_for_H_ang": {"O": 0.36}, "shortest_distance_to_its_periodic_images_ang": 8.42}, "parts_of_the_energy_eV": {"straining_the_slab": 0.26, "straining_the_adsorbate": 0.02, "joining_the_two_in_those_shapes": -1.1}, "rVV10's_term_within_the_whole_eV": -0.2, "bader_charges_e": {"net_on_the_adsorbate's_atoms": 0.04, "at_its_closest_bonds_before_and_after": {"surface H (which had bonds to 1 O)": [0.64, 0.67], "adsorbate O (which had bonds to 1 C and 1 H)": [-1.11, -1.17], "adsorbate H (which had bonds to 1 O)": [0.56, 0.63], "surface O (which had bonds to 1 H and 1 Si)": [-1.49, -1.49]}}, "dipole_of_the_free_adsorbate_debye": 1.54, "shift_of_the_vacuum_level_on_adsorption_eV": -0.28, "other_relaxed_structures": [{"binding": "No atom of it is within bonding distance of the surface. It donates 1 hydrogen bond and accepts 1 hydrogen bond.", "energy_from_the_same_zero_eV": -0.79}, {"binding": "No atom of it is within bonding distance of the surface. It accepts 1 hydrogen bond.", "energy_from_the_same_zero_eV": -0.6}], "structure": {"about": "In Å, from the slab's nearest atom, with z along the outward normal.", "cell_ang": [[11.121, 0.0, 0.0], [0.937, 11.766, 0.0], [0.0, 0.0, 30.0]], "adsorbate": ["C 0.30 2.04 2.07", "C -1.06 1.59 1.62", "O -0.95 0.23 1.15", "H 1.02 2.02 1.25", "H 0.67 1.41 2.88", "H 0.25 3.07 2.44", "H -1.78 1.62 2.44", "H -1.43 2.23 0.81", "H -1.80 -0.04 0.74"], "nearest_atoms_of_the_slab": ["H 0.00 0.00 0.00", "O -3.10 -0.35 -0.46", "H -3.48 0.55 -0.56", "O 0.60 -0.28 -0.78", "O 0.79 2.25 -1.54", "O -0.09 4.38 -0.43", "O -1.70 2.82 -2.03", "O -3.93 2.16 -0.80", "Si -2.94 -1.23 -1.81", "Si -0.23 3.48 -1.77", "H 2.06 4.54 -0.48", "H 3.66 2.88 -0.45", "O -1.92 -2.43 -1.48", "H 1.23 -1.75 -0.48", "H -0.54 5.25 -0.44", "Si -3.28 3.10 -1.98", "Si 1.02 0.71 -1.98", "O 4.09 1.99 -0.44", "H -4.85 2.29 -0.54", "O 3.00 4.47 -0.74", "O -2.36 -0.31 -3.01"]}}, "orbital_levels_from_the_vacuum_eV": {"about": "A thin slab's edges differ from a thick crystal's, and may be those of either face. An empty level within 1.2 eV of the vacuum is left out.", "r²SCAN+rVV10": {"clean_slab_over_the_whole_zone": {"highest_filled": -8.49, "lowest_empty": -2.05}, "free_adsorbate": {"highest_filled": -6.51}, "with_the_adsorbate_on_the_mesh": {"highest_filled": -7.31, "lowest_empty": -1.77, "shares_of_those_on_the_adsorbate": [0.87, 0.01]}}, "HSE06": {"clean_slab_over_the_whole_zone": {"highest_filled": -9.4, "lowest_empty": -1.85}, "free_adsorbate": {"highest_filled": -7.46}, "with_the_adsorbate_on_the_mesh": {"highest_filled": -8.19, "lowest_empty": -1.57, "shares_of_those_on_the_adsorbate": [0.88, 0.01]}}}, "runs_below": "They are those on the slab with its adsorbate, and any that ran out of memory. The references' had like inputs, and are left out with their warnings. The first steps were stopped after six on purpose, which the DFT code can call a failure.", "run_times": ["search for poses with the learned potential PET-MAD-S 1.6.0 and D3 (129 atoms): 1,680 s on 16 vCPUs (Intel Xeon).", "r²SCAN+rVV10 first steps from several poses in the DFT code, 3 runs (129 atoms): 232 to 848 s each on 8 vCPUs (Intel Xeon).", "r²SCAN+rVV10 relaxation, 3 runs (129 atoms): 24 to 501 s each on 8 vCPUs (AMD EPYC, Intel Xeon).", "r²SCAN+rVV10 single point, 3 runs (129 atoms): 82 to 232 s each on 8 vCPUs (AMD EPYC, Intel Xeon).", "rev-vdW-DF2 and RPBE single points (129 atoms): 71 s on 8 vCPUs (Intel Xeon).", "HSE06 single point (129 atoms): 318 s on 8 vCPUs (Intel Xeon).", "ωB97M-V single point (129 atoms): 1,572 s on 8 vCPUs (Intel Xeon)."]}